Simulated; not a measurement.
{"formula": "Ba12Pd5O2", "space_group": "C2/m", "property": "relaxed structure and formation energy", "method": {"name": "r²SCAN", "program": "dft", "known_error": "On alloys and other crystals with few anions or none in our tests, it missed measured formation enthalpies by 0.05 eV per atom and volumes by 1.5% on average. Its competing phases and elements may have used any of our builds. Put on one zero, their energies agreed within 0.13 meV per atom in nine of ten, but about one magnetic run in fifty ended in another state."}, "notes": ["A learned potential took the relaxation's first steps, and DFT finished it. No distortion of lower symmetry was looked for, except any that an order of spins or orbitals brings, so the crystal may be unstable against one.", "The hull is built from a list of measured and predicted phases of these elements, in the same method. Most of those were relaxed by a learned potential and then loosely by DFT, which in a few left the potential's cell as it was.", "In our tests the cohesive energies of 22 transition metals missed by 0.4 eV per atom on average, and a compound carries its elements' errors in proportion.", "The states at the Fermi level are averaged over about 0.1 eV.", "A label such as Ba1 counts that element's sites, in the structure's order.", "The formation energy is relative to bcc Ba, fcc Pd (ferromagnetic in r²SCAN, unlike the real metal; the moments lower that metal by about 10 meV per Pd atom) and O₂ molecules.", "Our list of phases has no other structure of this formula, so none was compared."], "structure": {"cell": {"a": 17.831, "b": 8.168, "c": 9.945, "beta": 105.96}, "sites": [["Ba", "4i", 0.0065, 0, 0.3161], ["Ba", "4i", 0.4994, 0, 0.6925], ["Ba", "8j", 0.1524, 0.2461, 0.071], ["Ba", "8j", 0.1667, 0.2555, 0.5899], ["Pd", "2a", 0, 0, 0], ["Pd", "4i", 0.3164, 0, 0.16], ["Pd", "4i", 0.3208, 0, 0.6562], ["O", "4h", 0, 0.2489, 0.5]], "relaxed_in": "r²SCAN", "before_relaxation": {"source": "a calculated one from the Alexandria database", "space_group": "C2/m", "cell": {"a": 18.055, "b": 8.293, "c": 10.026, "beta": 105.88}, "sites": [["Ba", "4i", 0.0067, 0, 0.3159], ["Ba", "4i", 0.4995, 0, 0.6944], ["Ba", "8j", 0.151, 0.2456, 0.07], ["Ba", "8j", 0.1661, 0.2558, 0.5901], ["Pd", "2a", 0, 0, 0], ["Pd", "4i", 0.314, 0, 0.1566], ["Pd", "4i", 0.3189, 0, 0.6574], ["O", "4h", 0, 0.2528, 0.5]]}}, "values": {"formation_energy_eV_per_atom": -0.854, "energy_above_hull_meV_per_atom": 83, "cohesive_energy_eV_per_atom": 3.52, "band_gap_eV": 0.0, "states_at_fermi_level_per_eV_per_atom": 0.39, "unenhanced_sommerfeld_coefficient_mJ_per_K2_per_mol_of_atoms": 0.93, "density_g_per_cm3": 5.28, "volume_Å3_per_atom": 36.65, "magnetic_order": "none", "dimensions_of_bonding": 3, "is_polar": false, "nearest_neighbours_Å": {"Ba–O": 2.76, "Ba–Pd": 3.1}, "neighbours": {"Ba1": "2 O at 2.76 Å (95° apart) and 1 Pd at 3.11 Å", "Ba2": "2 O at 2.81 Å (94° apart) and 2 Pd at 3.10 and 3.21 Å", "Ba3": "4 Pd at 3.25 to 3.46 Å and 4 Ba at 3.97 to 4.15 Å", "Ba4": "1 O at 2.86 Å, 3 Pd (1 at 3.14, 1 at 3.21 and 1 at 3.37 Å) and 7 Ba at 3.87 to 4.04 Å", "Pd1": "6 Ba (2 at 3.11 and 4 at 3.30 Å) [octahedron, angles 75 to 105°]", "Pd2 and Pd3": "7 Ba at 3.10 to 3.46 Å", "O": "6 Ba (2 at 2.76, 2 at 2.81 and 2 at 2.86 Å) [OBa₆ octahedron, angles 85 to 94°]"}, "shortest_distances_of_other_pairs_Å": {"Ba–Ba": 3.73}, "lowest_mixture_of_other_formulas": [{"formula": "Ba2Pd", "space_group": "R3m", "share_of_atoms": 0.789, "formation_energy_eV_per_atom": -0.452, "structure_is_from": "OQMD"}, {"formula": "BaO", "space_group": "Fm-3m", "share_of_atoms": 0.21, "formation_energy_eV_per_atom": -2.759, "structure_is_from": "the Materials Project"}], "energy_above_that_mixture_meV_per_atom": 83}, "notes_on_the_results": {"notes": ["No moments survive from a start with parallel spins."]}, "run_times": {"relaxation_and_ground_state": ["The learned potential PET-MAD, first guess at the structure, which DFT may not use (19 atoms): 10 s on 4 vCPUs (Intel Xeon).", "r²SCAN single point (19 atoms, 15 k-points, spin-polarised): 2.1 min on 4 vCPUs (Intel Xeon).", "r²SCAN single point, 2 runs (19 atoms, 50 k-points, light settings): 14 s and 38 s (spin-polarised) on 16 vCPUs (Intel Xeon).", "r²SCAN relaxation, 2 runs (19 atoms): 26 s (135 k-points, 3 steps) and 52 s (60 k-points, 6 steps) on 16 vCPUs (Intel Xeon).", "r²SCAN single point with band energies (19 atoms, 72 k-points, bands at 106 k-points): 60 s on 16 vCPUs (Intel Xeon).", "Together these used 60 vCPU-minutes."]}}